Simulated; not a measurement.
{"formula": "Ba4CrAs4", "space_group": "P4_2/nmc", "property": "magnetic ground state among collinear orders", "method": {"name": "r²SCAN+rVV10", "program": "dft", "known_error": "On insulators without a U in our tests, it told rightly whether a magnet has a net moment or is an antiferromagnet in 124 of 135, missed measured ordered moments by 0.4 μB on average, and gave an order to 9 of 22 that really have none. Its competing phases and elements may have used any of our builds. Put on one zero, their energies agreed within 0.13 meV per atom in nine of ten, but about one magnetic run in fifty ended in another state."}, "notes": ["The moments are spins alone, and a site's is that within a sphere whose radius is about 0.4 of its atom's shortest bond.", "r²SCAN puts the magnetic metals Cr, Fe and Co too low in energy beside many of their compounds, so one that has been made can seem unstable, most of all where that element is among its competing phases.", "Without a U, the gap in r²SCAN+rVV10 of a compound with moments on an open d shell can be several times too narrow."], "caution": "Some of these results are doubtful; see the notes after them.", "structure": {"origin_choice": 2, "cell": {"a": 9.34, "c": 6.871}, "sites": [["Ba", "8g", 0.25, 0.0233, 0.5772], ["Cr", "2a", 0.75, 0.25, 0.75], ["As", "8g", 0.25, 0.5321, 0.0592]], "relaxed_in": "r²SCAN+rVV10", "starting_structure": "a calculated one from the Alexandria database"}, "values": {"magnetic_order": "antiferromagnetic", "kind_of_order_is_decided_in_this_method": true, "net_moment_μB_per_formula_unit": 0.0, "site_moments_μB": {"Cr": [2.46, -2.46], "As": [0.08, -0.08]}, "list_of_orders": [{"order": "the ground state's order (spins opposed in all of the Cr–Cr pairs at 6.87 Å and half at 7.44 Å)", "energy_meV_per_magnetic_atom": -5.8}, {"order": "spins opposed in none of the Cr–Cr pairs at 6.87 Å and all at 7.44 Å", "energy_meV_per_magnetic_atom": -5.2}, {"order": "spins opposed in none of the Cr–Cr pairs at 6.87 Å and half at 7.44 Å", "energy_meV_per_magnetic_atom": -3.2}, {"order": "parallel spins", "energy_meV_per_magnetic_atom": 0}]}, "ground_state": {"method": "r²SCAN+rVV10", "program": "dft", "energy_above_hull_meV_per_atom": 75}, "notes_on_the_results": {"notes": ["By their coarse meshes of k-points, the list's energies can be several meV off.", "Spins are opposed in all of the Cr–Cr pairs at 6.87 Å and in half at 7.44 Å. The spins form (001) layers 3.4 Å apart, two up and two down. With its spins parallel, the net moment is 2.00 μB per formula unit, which counts the spin outside the spheres too.", "This is the lowest state found from five collinear starts. The list's distances and energies, per Cr, are from rougher runs with fewer k-points, on the structure relaxed from parallel spins. With the full k-points, and relaxed only where that promised a gain, this state lies 5.8 meV per Cr below parallel spins. Relaxing this order promised next to no gain, so its structure is the one to which the parallel start relaxed. The list leaves out the state without moments, which lies at +1289."]}}